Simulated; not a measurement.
{"material": "amorphous Si₇₂Ca₁₇B₁₁ oxynitride with 59% N", "nominal_atomic_percent": {"B": 4.64, "Ca": 7.17, "N": 34.11, "O": 23.71, "Si": 30.37}, "how_its_cells_were_made": "The learned potential PET-MAD-S 1.6 cooled 6 melts of about 100 atoms (starting temperature 3900 to 4300 K) at 110 to 120 K/ps, with its pressure corrected to DFT's, to 45% of their starting temperature, and then to 300 K in a few ps. VASP, in r²SCAN+rVV10 without spin, then relaxed each glass's atoms and volume at 0 K. Springs kept the hot anions from pairing. So fast a quench leaves more disorder than a real glass has, and the composition may really crystallise or unmix.", "caution": "Some of these results are doubtful; see the notes after them.", "cells": 6, "density": {"method": "The volume that VASP's r²SCAN+rVV10 gave after the learned potential's quench.", "known_error": "It was 4% from the measured density (root mean square) in 45 oxide glasses and dense films.", "g_per_cm3": 2.76}, "thermal_conductivity": {"method": "Calculated by the harmonic theory of Allen and Feldman, in r²SCAN+rVV10 without spin, by our plane-wave PAW DFT code. That relaxed each cell's atoms again at its volume, to 0.003 eV/Å, and found its force constants by perturbation theory, at 500 eV and Γ. They were interpolated to 4×4×4 wavevectors, with the long-ranged forces of the Born charges. A mode's diffusivity sums its couplings to the others by the heat flux, and we gave that sum's delta function a Gaussian's standard deviation of 1.6 to 1.7 meV, which is four spacings of the lower half of the modes. The modes have Bose–Einstein statistics, and the structure is frozen at every temperature. Anharmonicity, the long free paths of sound waves, any electrons' heat and a film's interfaces are left out.", "known_error": "It usually reads low, and it failed its check on films. For about 55 bulk oxide glasses at room temperature, it gave a median 0.8 of the measured value, and 0.65 to 1.1 for eight in ten. About a quarter of those were measured as diffusivities, which we multiplied by our own heat capacities. For 19 oxide and nitride films the median was 0.8 too, but that range was 0.5 to 1.6, and it predicted the changes between one laboratory's films no better than assuming none. In–Zn and In–Ga–Zn oxides read 0.45 to 0.75, and no oxide of Hf or Zr could be checked. Other temperatures are nearly unchecked, and the cold values can be much lower still, as Si₃N₄'s was at 100 K.", "numerical_tests": "In tests on three to fourteen oxide cells each, other k-points, a higher cutoff or HSE06 moved the value at 300 K by under 2%. Twice the atoms moved Al₂O₃'s by 2%, and SiO₂'s by −1 ± 8%. VASP's force constants, with our own sum, agreed within 3% in two cells.", "at_300_k_w_per_m_k": 0.986, "its_standard_error_over_the_cells": 0.03, "by_cell_at_300_k_w_per_m_k": {"1": 0.909, "2": 0.995, "3": 0.936, "4": 0.932, "5": 1.13, "6": 1.01}, "thermal_diffusivity_at_300_k_mm2_per_s": 0.499, "by_temperature_w_per_m_k": {"100 K": 0.424, "150 K": 0.634, "200 K": 0.787, "250 K": 0.9, "300 K": 0.986, "400 K": 1.1, "500 K": 1.17, "600 K": 1.22}}, "minimum_thermal_conductivity": {"method": "Cahill and Pohl's formula, for comparison, with the speeds of sound from Voigt's averages of VASP's r²SCAN+rVV10 elastic constants. For those a learned potential proposed how the ions follow a strain.", "known_error": "For about 75 oxides and nitrides, the value at 300 K was a median 1.0 times the measured one, and 0.7 to 1.6 for eight in ten. Such cells' Young's moduli average about a fifth under the measured ones, so the speeds are probably a tenth low.", "longitudinal_and_transverse_speeds_km_per_s": [7.6, 4.38], "at_300_k_w_per_m_k": 1.3, "at_high_temperature_w_per_m_k": 1.7}, "thermodynamics": {"method": "Our harmonic sums over the same r²SCAN+rVV10 modes of our DFT code, at constant volume.", "known_error": "They weren't checked against measurements. They leave out anharmonicity, expansion, the glass transition and the configurational entropy.", "heat_capacity_j_per_g_k": {"100 K": 0.224, "150 K": 0.374, "200 K": 0.507, "250 K": 0.621, "300 K": 0.716, "400 K": 0.859, "500 K": 0.955, "600 K": 1.02}, "vibrational_entropy_at_300_k_j_per_k_and_mole_of_atoms": 12.7, "zero_point_energy_mev_per_atom": 105.0}, "vibrations": {"method": "Our sums over the same harmonic r²SCAN+rVV10 modes and Allen–Feldman diffusivities of our DFT code, with the cells pooled. A participation ratio is 1 where all atoms share a mode's energy equally.", "known_error": "They weren't checked against measurements. In four cells of various glasses, VASP's wavenumbers agreed within about 5 cm⁻¹ (root mean square). So small a cell describes the lowest band poorly, and overstates a localised mode's participation ratio.", "columns": ["per cent of the modes", "their mean diffusivity in mm²/s", "per cent of the conductivity at 300 K", "their mean participation ratio at Γ", "per cent of the infrared intensity at Γ, by the Born charges of every cell"], "by_wavenumber_per_cm": {"0 to 100": [3.4, 0.994, 11.3, 0.15, 0.5], "100 to 200": [11.0, 0.693, 24.9, 0.33, 1.4], "200 to 300": [12.3, 0.601, 22.5, 0.44, 2.2], "300 to 400": [12.4, 0.506, 17.1, 0.47, 3.3], "400 to 500": [11.4, 0.396, 10.7, 0.45, 7.0], "500 to 600": [7.6, 0.315, 4.8, 0.38, 5.0], "600 to 700": [7.3, 0.244, 2.9, 0.3, 5.2], "700 to 800": [8.3, 0.213, 2.2, 0.29, 13.0], "800 to 900": [7.1, 0.193, 1.4, 0.23, 16.1], "900 to 1000": [6.9, 0.199, 1.0, 0.18, 18.6], "1000 to 1100": [5.6, 0.238, 0.8, 0.16, 12.1], "1100 to 1200": [3.8, 0.177, 0.3, 0.09, 6.0], "1200 to 1300": [1.3, 0.088, 0.0, 0.03, 3.4], "1300 to 1400": [0.6, 0.07, 0.0, 0.03, 2.0], "1400 to 1500": [0.4, 0.046, 0.0, 0.02, 1.5], "1500 to 1600": [0.1, 0.028, 0.0, 0.02, 0.2], "1700 to 1800": [0.1, 0.03, 0.0, 0.02, 0.7], "1800 to 1900": [0.2, 0.03, 0.0, 0.02, 1.5], "1900 to 2000": [0.1, 0.012, 0.0, 0.02, 0.3]}}, "dielectric_response": {"method": "Perturbation theory in r²SCAN+rVV10 by our DFT code, on a shifted 2×2×2 mesh, with the ions' part from the harmonic modes at Γ. One soft mode can dominate that part in a cell, so these are medians over every cell.", "known_error": "These weren't themselves checked against measurements. In 356 oxide cells both constants were a median 2% above those of a method in VASP, whose static constant erred by about 25% against measured oxides. That one was 1.6 to 1.8 times too high for five of nine films with much La or Zr, and only 0.4 to 0.6 of the four highest measured constants, those of Nb₂O₅, SrTa₂O₆, LaLuO₃ and a bismuth borate.", "electronic_dielectric_constant": 3.31, "static_dielectric_constant": 8.25, "mean_born_charges_e": {"B": 1.94, "Ca": 2.44, "N": -2.24, "O": -1.92, "Si": 3.15}}, "notes_on_the_results": {"caution": ["In these cells, as last relaxed in r²SCAN+rVV10 by our DFT code, boron has only two neighbours within 2 Å at 7 of 28 sites. The learned potential's fast quench often leaves such atoms, which a real glass needn't have. In r²SCAN+rVV10, cells with them typically have a harmonic mode at 1,800 to 2,100 cm⁻¹, which cells without them lack."]}, "run_times": ["r²SCAN+rVV10 relaxation, perturbation theory with a field and Allen–Feldman sums in our DFT code, 6 runs (97 to 102 atoms): 347 to 471 s each on 16 vCPUs (AMD EPYC)."]}